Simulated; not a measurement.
{"series": "Responses to fields and strains: Fluorite oxides with 2 La on cation sites and 2 Ta on cation sites, in a cell of 32 formula units, stress-free", "what_changes": "the host", "about": "These values are gathered from the members' own records, and the series may have further members that aren't given here. A pair of members is compared in the methods that have both. The methods disagree on it if two put it in opposite orders, each by more than any stated margin, and it's otherwise too close to tell if one is within that margin. Signs are counted likewise. A percentage is null where the mean size is within the margin. Agreement between methods doesn't show that they're right.", "quantities": [{"quantity": "the polar phase's mean static permittivity", "methods_and_checks": ["DFT, for one domain at 0 K, from structures that the learned potential PET-MAD proposed. Each functional has its own relaxations. Against measurements, the static permittivity of stress-free cells in r²SCAN+rVV10 had errors of −31 to +145% (8 values) in HfO2 and its alloys and −11 to +27% (6 values) in ZrO2 and its alloys."], "members": [{"member": "Hf0.5Zr0.5O2", "r²SCAN+rVV10": 24.8, "r²SCAN": 25.8, "PBEsol": 26.2, "LDA": 24.5, "HSE06": 24.8}, {"member": "HfO2", "r²SCAN+rVV10": 22.8, "r²SCAN": 23.7, "PBEsol": 24.2, "LDA": 22.8, "HSE06": 22.8}, {"member": "ZrO2", "r²SCAN+rVV10": 26.9, "r²SCAN": 28.0, "PBEsol": 28.3, "LDA": 26.3, "HSE06": 26.9}], "agreement": {"margin": 0.3, "all methods": {"on_each_member's_sign": {"agree": 3, "disagree": 0}, "on_each_pair's_order": {"agree": 3, "disagree": 0}}, "r²SCAN against r²SCAN+rVV10": {"on_each_member's_sign": {"agree": 3, "disagree": 0}, "on_each_pair's_order": {"agree": 3, "disagree": 0}, "mean_difference": 1.0, "mean_absolute_difference_as_percent_of_the_mean_size": 4.0, "mean_absolute_difference_in_changes_between_members_as_percent_of_their_mean_size": 4.9}, "PBEsol against r²SCAN+rVV10": {"on_each_member's_sign": {"agree": 3, "disagree": 0}, "on_each_pair's_order": {"agree": 3, "disagree": 0}, "mean_difference": 1.4, "mean_absolute_difference_as_percent_of_the_mean_size": 5.6, "mean_absolute_difference_in_changes_between_members_as_percent_of_their_mean_size": 0.0}, "LDA against r²SCAN+rVV10": {"on_each_member's_sign": {"agree": 3, "disagree": 0}, "on_each_pair's_order": {"agree": 3, "disagree": 0}, "mean_difference": -0.3, "mean_absolute_difference_as_percent_of_the_mean_size": 1.2, "mean_absolute_difference_in_changes_between_members_as_percent_of_their_mean_size": 14.6}, "HSE06 against r²SCAN+rVV10": {"on_each_member's_sign": {"agree": 3, "disagree": 0}, "on_each_pair's_order": {"agree": 3, "disagree": 0}, "mean_difference": 0.0, "mean_absolute_difference_as_percent_of_the_mean_size": 0.0, "mean_absolute_difference_in_changes_between_members_as_percent_of_their_mean_size": 0.0}}}, {"quantity": "the polar phase's e33, in C/m²", "methods_and_checks": ["DFT, for one domain at 0 K, from structures that the learned potential PET-MAD proposed. Each functional has its own relaxations. Signs are for an axis along the polarisation, as counted from the fluorite structure. This quantity wasn't checked against measurements in HfO2 or ZrO2."], "members": [{"member": "Hf0.5Zr0.5O2", "r²SCAN+rVV10": -1.72, "r²SCAN": -1.57, "PBEsol": -1.59, "LDA": -1.78, "HSE06": -1.5}, {"member": "HfO2", "r²SCAN+rVV10": -1.59, "r²SCAN": -1.46, "PBEsol": -1.49, "LDA": -1.64, "HSE06": -1.45}, {"member": "ZrO2", "r²SCAN+rVV10": -1.92, "r²SCAN": -1.72, "PBEsol": -1.76, "LDA": -2.0, "HSE06": -1.59}], "agreement": {"margin": 0.015, "all methods": {"on_each_member's_sign": {"agree": 3, "disagree": 0}, "on_each_pair's_order": {"agree": 3, "disagree": 0}}, "r²SCAN against r²SCAN+rVV10": {"on_each_member's_sign": {"agree": 3, "disagree": 0}, "on_each_pair's_order": {"agree": 3, "disagree": 0}, "mean_difference": 0.16, "mean_absolute_difference_as_percent_of_the_mean_size": 9.2, "mean_absolute_difference_in_changes_between_members_as_percent_of_their_mean_size": 21.2}, "PBEsol against r²SCAN+rVV10": {"on_each_member's_sign": {"agree": 3, "disagree": 0}, "on_each_pair's_order": {"agree": 3, "disagree": 0}, "mean_difference": 0.13, "mean_absolute_difference_as_percent_of_the_mean_size": 7.5, "mean_absolute_difference_in_changes_between_members_as_percent_of_their_mean_size": 18.2}, "LDA against r²SCAN+rVV10": {"on_each_member's_sign": {"agree": 3, "disagree": 0}, "on_each_pair's_order": {"agree": 3, "disagree": 0}, "mean_difference": -0.0633, "mean_absolute_difference_as_percent_of_the_mean_size": 3.6, "mean_absolute_difference_in_changes_between_members_as_percent_of_their_mean_size": 9.1}, "HSE06 against r²SCAN+rVV10": {"on_each_member's_sign": {"agree": 3, "disagree": 0}, "on_each_pair's_order": {"agree": 3, "disagree": 0}, "mean_difference": 0.23, "mean_absolute_difference_as_percent_of_the_mean_size": 13.2, "mean_absolute_difference_in_changes_between_members_as_percent_of_their_mean_size": 57.6}}}, {"quantity": "the polar phase's d33 with its plane clamped, in pm/V", "methods_and_checks": ["DFT, for one domain at 0 K, from structures that the learned potential PET-MAD proposed. Each functional has its own relaxations. Signs are for an axis along the polarisation, as counted from the fluorite structure. This quantity wasn't checked against measurements in HfO2 or ZrO2."], "members": [{"member": "Hf0.5Zr0.5O2", "r²SCAN+rVV10": -4.83, "r²SCAN": -4.34, "PBEsol": -4.59, "LDA": -5.01, "HSE06": -3.99}, {"member": "HfO2", "r²SCAN+rVV10": -4.27, "r²SCAN": -3.88, "PBEsol": -4.15, "LDA": -4.43, "HSE06": -3.78}, {"member": "ZrO2", "r²SCAN+rVV10": -5.57, "r²SCAN": -4.89, "PBEsol": -5.19, "LDA": -5.8, "HSE06": -4.3}], "agreement": {"margin": 0.05, "all methods": {"on_each_member's_sign": {"agree": 3, "disagree": 0}, "on_each_pair's_order": {"agree": 3, "disagree": 0}}, "r²SCAN against r²SCAN+rVV10": {"on_each_member's_sign": {"agree": 3, "disagree": 0}, "on_each_pair's_order": {"agree": 3, "disagree": 0}, "mean_difference": 0.52, "mean_absolute_difference_as_percent_of_the_mean_size": 10.6, "mean_absolute_difference_in_changes_between_members_as_percent_of_their_mean_size": 22.3}, "PBEsol against r²SCAN+rVV10": {"on_each_member's_sign": {"agree": 3, "disagree": 0}, "on_each_pair's_order": {"agree": 3, "disagree": 0}, "mean_difference": 0.247, "mean_absolute_difference_as_percent_of_the_mean_size": 5.0, "mean_absolute_difference_in_changes_between_members_as_percent_of_their_mean_size": 20.0}, "LDA against r²SCAN+rVV10": {"on_each_member's_sign": {"agree": 3, "disagree": 0}, "on_each_pair's_order": {"agree": 3, "disagree": 0}, "mean_difference": -0.19, "mean_absolute_difference_as_percent_of_the_mean_size": 3.9, "mean_absolute_difference_in_changes_between_members_as_percent_of_their_mean_size": 5.4}, "HSE06 against r²SCAN+rVV10": {"on_each_member's_sign": {"agree": 3, "disagree": 0}, "on_each_pair's_order": {"agree": 3, "disagree": 0}, "mean_difference": 0.867, "mean_absolute_difference_as_percent_of_the_mean_size": 17.7, "mean_absolute_difference_in_changes_between_members_as_percent_of_their_mean_size": 60.0}}}, {"quantity": "the tetragonal phase's mean static permittivity", "methods_and_checks": ["DFT, for one domain at 0 K, from structures that the learned potential PET-MAD proposed. Each functional has its own relaxations. Against measurements, the static permittivity of stress-free cells in r²SCAN+rVV10 had errors of −31 to +145% (8 values) in HfO2 and its alloys and −11 to +27% (6 values) in ZrO2 and its alloys."], "members": [{"member": "Hf0.5Zr0.5O2", "r²SCAN+rVV10": 53.3, "r²SCAN": 56.1, "PBEsol": 60.3, "LDA": 51.9, "HSE06": 51.9}, {"member": "HfO2", "note": "In every method the tetragonal cell has distorted with the cell's own period, and only 32 to 50% of the Hf and Zr that could have eight bonds keep them. That can halve its permittivity.", "r²SCAN+rVV10": 34.8, "r²SCAN": 34.0, "PBEsol": 35.4, "LDA": 40.1, "HSE06": 32.4}, {"member": "ZrO2", "r²SCAN+rVV10": 47.9, "r²SCAN": 65.9, "PBEsol": 49.8, "LDA": 45.2, "HSE06": 49.6}], "agreement": {"margin": 0.5, "all methods": {"on_each_member's_sign": {"agree": 3, "disagree": 0}, "on_each_pair's_order": {"agree": 2, "disagree": 1}}, "r²SCAN against r²SCAN+rVV10": {"on_each_member's_sign": {"agree": 3, "disagree": 0}, "on_each_pair's_order": {"agree": 2, "disagree": 1}, "mean_difference": 6.67, "mean_absolute_difference_as_percent_of_the_mean_size": 15.9, "mean_absolute_difference_in_changes_between_members_as_percent_of_their_mean_size": 101.6}, "PBEsol against r²SCAN+rVV10": {"on_each_member's_sign": {"agree": 3, "disagree": 0}, "on_each_pair's_order": {"agree": 3, "disagree": 0}, "mean_difference": 3.17, "mean_absolute_difference_as_percent_of_the_mean_size": 7.0, "mean_absolute_difference_in_changes_between_members_as_percent_of_their_mean_size": 34.6}, "LDA against r²SCAN+rVV10": {"on_each_member's_sign": {"agree": 3, "disagree": 0}, "on_each_pair's_order": {"agree": 3, "disagree": 0}, "mean_difference": 0.4, "mean_absolute_difference_as_percent_of_the_mean_size": 6.9, "mean_absolute_difference_in_changes_between_members_as_percent_of_their_mean_size": 43.2}, "HSE06 against r²SCAN+rVV10": {"on_each_member's_sign": {"agree": 3, "disagree": 0}, "on_each_pair's_order": {"agree": 3, "disagree": 0}, "mean_difference": -0.7, "mean_absolute_difference_as_percent_of_the_mean_size": 4.0, "mean_absolute_difference_in_changes_between_members_as_percent_of_their_mean_size": 22.2}}}, {"quantity": "the monoclinic phase's mean static permittivity", "methods_and_checks": ["DFT, for one domain at 0 K, from structures that the learned potential PET-MAD proposed. Each functional has its own relaxations. Against measurements, the static permittivity of stress-free cells in r²SCAN+rVV10 had errors of −31 to +145% (8 values) in HfO2 and its alloys and −11 to +27% (6 values) in ZrO2 and its alloys."], "members": [{"member": "Hf0.5Zr0.5O2", "r²SCAN+rVV10": 20.1, "r²SCAN": 20.8, "PBEsol": 21.0, "LDA": 19.8, "HSE06": 20.0}, {"member": "HfO2", "r²SCAN+rVV10": 18.9, "r²SCAN": 19.5, "PBEsol": 19.8, "LDA": 18.8, "HSE06": 18.8}, {"member": "ZrO2", "r²SCAN+rVV10": 21.3, "r²SCAN": 21.9, "PBEsol": 22.1, "LDA": 20.7, "HSE06": 21.0}], "agreement": {"margin": 0.2, "all methods": {"on_each_member's_sign": {"agree": 3, "disagree": 0}, "on_each_pair's_order": {"agree": 3, "disagree": 0}}, "r²SCAN against r²SCAN+rVV10": {"on_each_member's_sign": {"agree": 3, "disagree": 0}, "on_each_pair's_order": {"agree": 3, "disagree": 0}, "mean_difference": 0.633, "mean_absolute_difference_as_percent_of_the_mean_size": 3.2, "mean_absolute_difference_in_changes_between_members_as_percent_of_their_mean_size": 4.2}, "PBEsol against r²SCAN+rVV10": {"on_each_member's_sign": {"agree": 3, "disagree": 0}, "on_each_pair's_order": {"agree": 3, "disagree": 0}, "mean_difference": 0.867, "mean_absolute_difference_as_percent_of_the_mean_size": 4.3, "mean_absolute_difference_in_changes_between_members_as_percent_of_their_mean_size": 4.2}, "LDA against r²SCAN+rVV10": {"on_each_member's_sign": {"agree": 3, "disagree": 0}, "on_each_pair's_order": {"agree": 3, "disagree": 0}, "mean_difference": -0.333, "mean_absolute_difference_as_percent_of_the_mean_size": 1.7, "mean_absolute_difference_in_changes_between_members_as_percent_of_their_mean_size": 20.8}, "HSE06 against r²SCAN+rVV10": {"on_each_member's_sign": {"agree": 3, "disagree": 0}, "on_each_pair's_order": {"agree": 3, "disagree": 0}, "mean_difference": -0.167, "mean_absolute_difference_as_percent_of_the_mean_size": 0.8, "mean_absolute_difference_in_changes_between_members_as_percent_of_their_mean_size": 8.3}}}]}